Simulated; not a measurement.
{"formula": "Li3Al2", "space_group": "R-3m", "property": "relaxed structure and ground state", "method": {"name": "r²SCAN", "program": "dft", "in_general": "The crystal is relaxed with density functional theory in a plane-wave PAW code, using r²SCAN, a meta-GGA functional, with spin. DFT starts from a learned potential's guess (PET-MAD or PET-OMat) where that lies near the starting structure, and from the starting structure too where the guess goes far. A few collinear magnetic orders are tried wherever a moment survives, and the relaxation keeps the starting symmetry unless such an order lowers it. All this is at 0 K, for perfectly ordered crystals, without zero-point energy, spin–orbit coupling, a Hubbard U or long-range dispersion forces."}, "structure": {"cell": {"a": 4.45, "c": 14.153}, "sites": [["Li", "3a", 0, 0, 0], ["Li", "6c", 0, 0, 0.4032], ["Al", "6c", 0, 0, 0.1961]], "relaxed_in": "r²SCAN", "starting_structure": "a calculated one from the Materials Project", "before_relaxation": {"space_group": "R-3m", "cell": {"a": 4.434, "c": 14.119}, "sites": [["Li", "3a", 0, 0, 0], ["Li", "6c", 0, 0, 0.4022], ["Al", "6c", 0, 0, 0.1964]]}}, "values": {"volume_Å3_per_atom": 16.18, "density_g_per_cm3": 1.53, "formation_energy_eV_per_atom": -0.194, "cohesive_energy_eV_per_atom": 2.58, "band_gap_eV": 0.0, "magnetic_order": "none"}, "notes_on_the_results": {"notes": ["Relaxed Li₃Al₂: space group R-3m, 5 atoms in the primitive cell, 16.18 Å³ per atom, 1.53 g/cm³", "Neighbours: Li1 has 6 Li at 2.75 Å and 8 Al (2 at 2.78 and 6 at 3.22 Å). Li2 has 7 Al (3 at 2.74, 1 at 2.93 and 3 at 3.13 Å) and 7 Li (1 at 2.74, 3 at 2.75 and 3 at 3.24 Å). Al has 3 Al at 2.70 Å and 11 Li at 2.74 to 3.22 Å.", "Formation energy: −0.194 eV per atom, from bcc Li (space group Im-3m) and fcc Al (space group Fm-3m).", "Cohesive energy: 2.58 eV per atom, from free atoms. The elements' own are Li 1.58, Al 3.59.", "Magnetism: no moments survive from a start with parallel spins.", "Band gap (r²SCAN): none, so it is a metal. The density of states at the Fermi level, averaged over about 0.1 eV, is 0.19 per eV per atom."]}, "run_times": {"this_calculation": ["r²SCAN single point, 4 runs (5 atoms): from 3 s (100 k-points, spin-polarised) to 4 s (448 k-points, spin-polarised, light settings) on 4 vCPUs (AMD EPYC), summing to 14 s.", "r²SCAN relaxation (5 atoms, 675 k-points, 5 steps): 5 s on 4 vCPUs (AMD EPYC).", "r²SCAN relaxation (5 atoms, 11×11×11 k-mesh, 4 steps): 6 s on 16 vCPUs (AMD EPYC).", "r²SCAN single point with band energies (5 atoms, 675 k-points, bands at 292 k-points): 5 s on 4 vCPUs (AMD EPYC).", "Together these used 3.2 vCPU-minutes."]}}